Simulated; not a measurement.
{"film": "amorphous InGaZnO₄ (cooled at 3 K/ps)", "defect": "an oxygen vacancy", "method": "Plane-wave PAW DFT in VASP 6.6.1, with the potentials In_d, Ga_d_GW, Zn, O and H, at 450 eV, in a periodic amorphous cell of about 72 metal atoms, made self-consistent at the one k-point (¼, ¼, ¼). Each run begins with a rough one in PBEsol, which in a charged cell gives a BRMIX warning, as it starts from neutral atoms. Every run is a single point at a structure that r²SCAN relaxed in our DFT code, in a cell that a learned potential had quenched. A defect's structure is a minimum from a search about one site. It needn't be the lowest there, nor its charge the stable one. The cell has one defect for about 100 O, and a uniform background cancels any charge. Its O are matched to the perfect film's by the least movement, which also names any vacant site, and a distance from the defect is from the nearest of that site and its H. r²SCAN and LAK are meta-GGAs, and HSE06 is a screened hybrid. A shift is a core electron's binding energy, as XPS sees it, less its element's mean in the perfect cell. An initial-state shift has no hole, and is that of the depth of r²SCAN's 1s level, for the metals too. A shift with the hole comes from the cost in total energy of taking an electron from one atom's O 1s, In 3d, Ga 2p or Zn 2p shell and out of the cell, while the valence electrons relax, without spin, and the atoms and the other core electrons are held. That cost less the 1s level's depth is set against its mean over eight O, or two atoms of that metal, drawn at random from the perfect cell, and the difference is added to the initial-state shift. A defect's cell is aligned with the perfect one on the levels of the half of the atoms that lie furthest from the defect. The atoms described are any hydroxyl's O, the nearest metal to any H on metal and, where electrons are trapped, the nearby metal or pair of metals whose spheres gain most s electrons in r²SCAN. Beside an H, those must also match the metals that hold the electrons in our DFT code. If that leaves no O or no metal, the most changed one is added, which is that within 4 Å whose 1s level the defect moves most, up or down. In, Ga and Zn count as bonded to O within 2.65, 2.35 and 2.5 Å, and to H within 2.45, 2.2 and 2.25, and H to O within 1.3. Sites with no such form, which can be most of them, give no value. Two sites that lead to one form count once, and a quantity is over those that have it in all its methods.", "film's_making": "The film is modelled by 8 cubic, periodic and stoichiometric cells of 168 atoms, with no surface and no hydrogen of their own. A learned potential cooled each from a melt, at 3 K/ps from 1,900 to 700 K, at no pressure. r²SCAN relaxed the cells to zero pressure, though a cube keeps a shear stress of about 1 GPa, and aged them: it put a vacancy (neutral, and +2) or a proton at each O, or a hydride beside each metal atom, relaxed, undid that and relaxed again, and kept any form that was over 0.04 eV lower with no O–O or metal–metal bond. A wider search can still find lower ones. A sputtered or ALD film isn't made so, and its structure may differ.", "known_errors": "An initial-state shift can have the wrong sign beside a defect: in our first 450 or so defects, r²SCAN's hole added 0.4 to 1.0 eV at a hydroxyl, and took 0.3 to 1.0 eV from a metal with trapped electrons, 0.2 ± 0.1 from a hydride's metal and 0.1 ± 0.2 from an O beside a vacancy. Beside a charged defect that was alone, with no free carriers, the shifts would be roughly 0.2 eV higher for each positive charge and lower for each negative one, which can be 100% of them, and that isn't added. The few drawn atoms leave the zero of the shifts with a hole unsure by about 0.04 eV, or 8% of a shift of 0.5 eV. In five defects' cells, a cutoff of 600 eV or four k-points moved r²SCAN's shifts by at most 0.01 eV, or 2% of their mean size. Between gases, such shifts were within about 5% of those of PySCF with all electrons, though each metal had only two or three gases. No larger cell was tried, and no second code has repeated a film.", "lab_check": "Against hydroxyls' measured O 1s shifts in eight crystalline hydroxides and oxyhydroxides, r²SCAN's were 14% (0.16 eV) off on average, mostly too small, which passes our bar of 25%. LAK's and HSE06's were 12% off. In amorphous InGaZnO₄, ZnGa₂O₄ and ZnAl₂O₄, seven separations of O 1s from a metal's line, less the same in that metal's own oxide, were 92% (0.23 eV) off in r²SCAN, which misses that bar, though the sources themselves scatter by 0.1 to 0.3 eV. The shifts of metal–metal bonds in GaSe and InSe had the right sign and were 33% too small, but are too few for a test. No shift at a vacancy or a hydride was checked.", "summary_of": "XPS shifts", "density_g/cm³": 5.88, "cells": 8, "the Ga 2p shift of a metal with a share of the trapped electrons at charge 0, with the hole, in eV": {"values": 20, "mean": {"r²SCAN": -0.38, "LAK": -0.41, "HSE06": -0.41}, "standard_deviation": {"r²SCAN": 0.27, "LAK": 0.28, "HSE06": 0.29}, "least": {"r²SCAN": -0.91, "LAK": -0.93}, "most": {"r²SCAN": 0.09, "LAK": 0.11, "HSE06": 0.09}}, "the Ga 2p shift of the most changed metal within 4 Å at charge +2, with the hole, in eV": {"values": 11, "how_many_of_those_are_of_a_form_that": {"leaves a lasting rearrangement of the film": 7, "lies over another that a wider search found at its site": 7, "relaxes to another structure in HSE06": 1}, "mean": {"r²SCAN": 0.54, "LAK": 0.54, "HSE06": 0.6}, "standard_deviation": {"r²SCAN": 0.56, "LAK": 0.54, "HSE06": 0.61}, "least": {"r²SCAN": -0.45, "LAK": -0.44, "HSE06": -0.46}, "most": {"r²SCAN": 1.56, "LAK": 1.53, "HSE06": 1.76}, "mean_by_the_atom's_neighbours,_or_for_a_hydroxyl's_H_by_its_O's": {"3 O (4 values)": {"r²SCAN": 1.1, "LAK": 1.08, "HSE06": 1.23}, "4 O (5 values)": {"r²SCAN": 0.1, "LAK": 0.12, "HSE06": 0.12}}}, "the In 3d shift of a metal with a share of the trapped electrons at charge 0, with the hole, in eV": {"values": 22, "how_many_of_those_are_of_a_form_that": {"leaves a lasting rearrangement of the film": 3, "is shallow in r²SCAN, and may ionise in a larger cell": 3}, "mean": {"r²SCAN": -0.31, "LAK": -0.3, "HSE06": -0.36}, "standard_deviation": {"r²SCAN": 0.29, "LAK": 0.31, "HSE06": 0.33}, "least": {"LAK": -0.82, "HSE06": -0.91}, "most": {"r²SCAN": 0.28, "LAK": 0.32, "HSE06": 0.27}, "mean_by_the_atom's_neighbours,_or_for_a_hydroxyl's_H_by_its_O's": {"3 O (4 values)": {"r²SCAN": -0.2, "LAK": -0.18, "HSE06": -0.23}, "4 O (9 values)": {"r²SCAN": -0.3, "LAK": -0.29, "HSE06": -0.35}, "5 O (9 values)": {"r²SCAN": -0.36, "LAK": -0.36, "HSE06": -0.43}}}, "the In 3d shift of the most changed metal within 4 Å at charge +2, with the hole, in eV": {"values": 15, "how_many_of_those_are_of_a_form_that": {"leaves a lasting rearrangement of the film": 6, "lies over another that a wider search found at its site": 2}, "mean": {"r²SCAN": 0.31, "LAK": 0.32, "HSE06": 0.34}, "standard_deviation": {"r²SCAN": 0.26, "LAK": 0.26, "HSE06": 0.28}, "least": {"r²SCAN": -0.02, "LAK": -0.01, "HSE06": 0.01}, "most": {"r²SCAN": 0.94, "LAK": 0.96, "HSE06": 1.03}, "mean_by_the_atom's_neighbours,_or_for_a_hydroxyl's_H_by_its_O's": {"4 O (5 values)": {"r²SCAN": 0.42, "LAK": 0.41, "HSE06": 0.46}, "5 O (7 values)": {"r²SCAN": 0.28, "LAK": 0.27, "HSE06": 0.31}, "6 O (3 values)": {"r²SCAN": 0.22, "LAK": 0.24, "HSE06": 0.23}}}, "the O 1s shift of the most changed O within 4 Å at charge +2, with the hole, in eV": {"values": 38, "how_many_of_those_are_of_a_form_that": {"leaves a lasting rearrangement of the film": 16, "lies over another that a wider search found at its site": 14, "relaxes to another structure in HSE06": 1}, "mean": {"r²SCAN": 0.32, "LAK": 0.33, "HSE06": 0.34}, "standard_deviation": {"r²SCAN": 0.38, "LAK": 0.39, "HSE06": 0.4}, "least": {"r²SCAN": -0.42, "LAK": -0.43, "HSE06": -0.42}, "most": {"r²SCAN": 1.22, "LAK": 1.24, "HSE06": 1.3}, "mean_by_the_atom's_neighbours,_or_for_a_hydroxyl's_H_by_its_O's": {"In2Ga2 (4 values)": {"r²SCAN": 0.35, "LAK": 0.36, "HSE06": 0.38}, "In2GaZn (5 values)": {"r²SCAN": 0.33, "LAK": 0.35, "HSE06": 0.36}, "In3 (3 values)": {"r²SCAN": -0.05, "LAK": -0.03, "HSE06": -0.02}, "InGa2Zn (3 values)": {"r²SCAN": 0.74, "LAK": 0.75, "HSE06": 0.78}, "InGaZn (4 values)": {"r²SCAN": 0.1, "LAK": 0.11, "HSE06": 0.1}, "InGaZn2 (4 values)": {"r²SCAN": 0.33, "LAK": 0.32, "HSE06": 0.33}}}, "the O 1s shift of the most changed O within 4 Å at charge 0, with the hole, in eV": {"values": 31, "how_many_of_those_are_of_a_form_that": {"leaves a lasting rearrangement of the film": 3, "is shallow in r²SCAN, and may ionise in a larger cell": 2}, "mean": {"r²SCAN": -0.06, "LAK": -0.07, "HSE06": -0.07}, "standard_deviation": {"r²SCAN": 0.44, "LAK": 0.45, "HSE06": 0.46}, "least": {"r²SCAN": -0.78}, "most": {"r²SCAN": 0.98, "LAK": 1.0, "HSE06": 1.01}, "mean_by_the_atom's_neighbours,_or_for_a_hydroxyl's_H_by_its_O's": {"Ga2Zn2 (3 values)": {"r²SCAN": 0.53, "LAK": 0.51, "HSE06": 0.53}, "InGa2 (5 values)": {"r²SCAN": 0.09, "LAK": 0.09, "HSE06": 0.09}, "InGaZn (6 values)": {"r²SCAN": -0.4, "LAK": -0.42, "HSE06": -0.43}}}, "the Zn 2p shift of a metal with a share of the trapped electrons at charge 0, with the hole, in eV": {"values": 11, "how_many_of_those_are_of_a_form_that": {"leaves a lasting rearrangement of the film": 2, "is shallow in r²SCAN, and may ionise in a larger cell": 1}, "mean": {"r²SCAN": -0.06, "LAK": -0.11, "HSE06": -0.11}, "standard_deviation": {"r²SCAN": 0.25, "LAK": 0.26, "HSE06": 0.27}, "least": {"r²SCAN": -0.43, "HSE06": -0.51}, "most": {"r²SCAN": 0.25, "LAK": 0.22, "HSE06": 0.22}}, "the Zn 2p shift of the most changed metal within 4 Å at charge +2, with the hole, in eV": {"values": 12, "how_many_of_those_are_of_a_form_that": {"lies over another that a wider search found at its site": 5, "leaves a lasting rearrangement of the film": 3}, "mean": {"r²SCAN": 0.69, "LAK": 0.7, "HSE06": 0.73}, "standard_deviation": {"r²SCAN": 0.31, "LAK": 0.31, "HSE06": 0.32}, "least": {"r²SCAN": 0.22, "LAK": 0.2, "HSE06": 0.24}, "most": {"r²SCAN": 1.18, "LAK": 1.2, "HSE06": 1.26}, "mean_by_the_atom's_neighbours,_or_for_a_hydroxyl's_H_by_its_O's": {"3 O (4 values)": {"r²SCAN": 1.01, "LAK": 1.01, "HSE06": 1.07}, "4 O (8 values)": {"r²SCAN": 0.53, "LAK": 0.54, "HSE06": 0.55}}}, "the change from the perfect film in the mean initial-state shift of the O within 4 Å of the defect at charge +2, in eV": {"values": 38, "how_many_of_those_are_of_a_form_that": {"leaves a lasting rearrangement of the film": 16, "lies over another that a wider search found at its site": 14, "relaxes to another structure in HSE06": 1}, "mean": {"r²SCAN": 0.19}, "standard_deviation": {"r²SCAN": 0.14}, "least": {"r²SCAN": -0.21}, "most": {"r²SCAN": 0.42}}, "the change from the perfect film in the mean initial-state shift of the O within 4 Å of the defect at charge 0, in eV": {"values": 31, "how_many_of_those_are_of_a_form_that": {"leaves a lasting rearrangement of the film": 3, "is shallow in r²SCAN, and may ionise in a larger cell": 2}, "mean": {"r²SCAN": 0.0}, "standard_deviation": {"r²SCAN": 0.08}, "least": {"r²SCAN": -0.14}, "most": {"r²SCAN": 0.12}}, "the change from the perfect film in the number of the cell's O with an initial-state shift of over +0.8 eV at charge +2": {"values": 38, "how_many_of_those_are_of_a_form_that": {"leaves a lasting rearrangement of the film": 16, "lies over another that a wider search found at its site": 14, "relaxes to another structure in HSE06": 1}, "mean": {"r²SCAN": 1.11}, "standard_deviation": {"r²SCAN": 1.69}, "least": {"r²SCAN": -3.0}, "most": {"r²SCAN": 6.0}}, "the change from the perfect film in the number of the cell's O with an initial-state shift of over +0.8 eV at charge 0": {"values": 31, "how_many_of_those_are_of_a_form_that": {"leaves a lasting rearrangement of the film": 3, "is shallow in r²SCAN, and may ionise in a larger cell": 2}, "mean": {"r²SCAN": 0.13}, "standard_deviation": {"r²SCAN": 1.41}, "least": {"r²SCAN": -4.0}, "most": {"r²SCAN": 3.0}}}